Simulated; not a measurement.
{"formula": "ZrO2", "space_group": "Pnma", "property": "infrared spectrum", "method": {"name": "r²SCAN, from the harmonic vibrations at Γ and the Born charges", "program": "dft", "known_error": "In our tests of r²SCAN on 200 measured infrared and Raman lines of 41 crystals, half of the frequencies were within 1.6% and nine in ten within 7%, soft ones worst, but no intensity was compared with a measurement."}, "notes": ["By symmetry, the optical modes are 6Ag + 3B1g + 6B2g + 3B3g, seen in Raman spectra alone; 5B1u + 2B2u + 5B3u, seen in infrared spectra alone; and 3Au, seen in neither.", "Only a few kinds of bond are examined in naming a mode's motion, so it may also stretch others.", "The lines are at their harmonic, transverse frequencies. Stability away from Γ wasn't calculated. Intensities are areas, averaged over directions and for a mole of the formula as it's written. A relative one has the largest as 100, and is null where symmetry forbids the line. Brackets give the direction of the field that is absorbed. Only the main shares of the kinetic energy are given.", "The remaining notes are on the crystal's structure and ground state.", "The gap in r²SCAN is typically 20 to 30% too narrow, by our tests."], "caution": "Some of these results are doubtful; see the notes after them.", "values": {"infrared_active_lines": 12, "strongest_line_cm-1": 365, "its_intensity_km_per_mol": 895, "total_intensity_km_per_mol": 3421, "highest_polar_longitudinal_frequency_cm-1": 736, "lines": [{"frequency_cm-1": 61, "symmetry": "Ag", "relative_intensity": null, "raman_active": true, "kinetic_energy": "Zr 83%, O 17%"}, {"frequency_cm-1": 86, "symmetry": "Au", "relative_intensity": null, "raman_active": false, "kinetic_energy": "Zr 88%"}, {"frequency_cm-1": 135, "symmetry": "B3g", "relative_intensity": null, "raman_active": true, "kinetic_energy": "Zr 75%, O 25%"}, {"frequency_cm-1": 142, "symmetry": "B3u (∥ a)", "relative_intensity": 0, "raman_active": false, "kinetic_energy": "Zr 74%, O 26%"}, {"frequency_cm-1": 158, "symmetry": "B1g", "relative_intensity": null, "raman_active": true, "kinetic_energy": "Zr 97%"}, {"frequency_cm-1": 170, "symmetry": "B2g", "relative_intensity": null, "raman_active": true, "kinetic_energy": "Zr 92%"}, {"frequency_cm-1": 209, "symmetry": "B2u (∥ b)", "relative_intensity": 51, "raman_active": false, "kinetic_energy": "O 86%", "motion": "stretches Zr–O"}, {"frequency_cm-1": 212, "symmetry": "B3g", "relative_intensity": null, "raman_active": true, "kinetic_energy": "O 77%, Zr 23%", "motion": "stretches Zr–O"}, {"frequency_cm-1": 216, "symmetry": "B2g", "relative_intensity": null, "raman_active": true, "kinetic_energy": "Zr 78%, O 22%"}, {"frequency_cm-1": 219, "symmetry": "B1u (∥ c)", "relative_intensity": 0, "raman_active": false, "kinetic_energy": "Zr 80%, O 20%"}, {"frequency_cm-1": 294, "symmetry": "Ag", "relative_intensity": null, "raman_active": true, "kinetic_energy": "O 55%, Zr 45%"}, {"frequency_cm-1": 315, "symmetry": "B1u (∥ c)", "relative_intensity": 7, "raman_active": false, "kinetic_energy": "O 88%"}, {"frequency_cm-1": 325, "symmetry": "B3u (∥ a)", "relative_intensity": 8, "raman_active": false, "kinetic_energy": "O 76%, Zr 24%"}, {"frequency_cm-1": 337, "symmetry": "Ag", "relative_intensity": null, "raman_active": true, "kinetic_energy": "O 55%, Zr 45%"}, {"frequency_cm-1": 365, "symmetry": "B3u (∥ a)", "relative_intensity": 100, "raman_active": false, "kinetic_energy": "O 74%, Zr 26%", "motion": "stretches Zr–O"}, {"frequency_cm-1": 402, "symmetry": "Au", "relative_intensity": null, "raman_active": false, "kinetic_energy": "O 100%"}, {"frequency_cm-1": 410, "symmetry": "B1g", "relative_intensity": null, "raman_active": true, "kinetic_energy": "O 99%"}, {"frequency_cm-1": 436, "symmetry": "B1u (∥ c)", "relative_intensity": 29, "raman_active": false, "kinetic_energy": "O 96%", "motion": "stretches Zr–O"}, {"frequency_cm-1": 439, "symmetry": "Ag", "relative_intensity": null, "raman_active": true, "kinetic_energy": "O 87%", "motion": "stretches Zr–O"}, {"frequency_cm-1": 445, "symmetry": "B2g", "relative_intensity": null, "raman_active": true, "kinetic_energy": "O 94%"}, {"frequency_cm-1": 452, "symmetry": "B1u (∥ c)", "relative_intensity": 86, "raman_active": false, "kinetic_energy": "O 86%", "motion": "stretches Zr–O"}, {"frequency_cm-1": 458, "symmetry": "B2u (∥ b)", "relative_intensity": 97, "raman_active": false, "kinetic_energy": "O 88%", "motion": "stretches Zr–O"}, {"frequency_cm-1": 463, "symmetry": "Au", "relative_intensity": null, "raman_active": false, "kinetic_energy": "O 88%", "motion": "stretches Zr–O"}, {"frequency_cm-1": 493, "symmetry": "Ag", "relative_intensity": null, "raman_active": true, "kinetic_energy": "O 93%"}, {"frequency_cm-1": 529, "symmetry": "B2g", "relative_intensity": null, "raman_active": true, "kinetic_energy": "O 95%"}, {"frequency_cm-1": 565, "symmetry": "Ag", "relative_intensity": null, "raman_active": true, "kinetic_energy": "O 92%"}, {"frequency_cm-1": 606, "symmetry": "B2g", "relative_intensity": null, "raman_active": true, "kinetic_energy": "O 90%", "motion": "stretches Zr–O"}, {"frequency_cm-1": 623, "symmetry": "B3u (∥ a)", "relative_intensity": 0, "raman_active": false, "kinetic_energy": "O 98%", "motion": "stretches Zr–O"}, {"frequency_cm-1": 632, "symmetry": "B3g", "relative_intensity": null, "raman_active": true, "kinetic_energy": "O 98%", "motion": "stretches Zr–O"}, {"frequency_cm-1": 632, "symmetry": "B1g", "relative_intensity": null, "raman_active": true, "kinetic_energy": "O 98%", "motion": "stretches Zr–O"}, {"frequency_cm-1": 635, "symmetry": "B3u (∥ a)", "relative_intensity": 3, "raman_active": false, "kinetic_energy": "O 100%", "motion": "stretches Zr–O"}, {"frequency_cm-1": 636, "symmetry": "B2g", "relative_intensity": null, "raman_active": true, "kinetic_energy": "O 91%", "motion": "stretches Zr–O"}, {"frequency_cm-1": 689, "symmetry": "B1u (∥ c)", "relative_intensity": 0, "raman_active": false, "kinetic_energy": "O 84%, Zr 16%", "motion": "stretches Zr–O"}]}, "measured": ["Measured on ZrO2 (fluorite, Fm-3m): zone-centre LO phonon 680 cm⁻¹."], "structure": {"cell": {"a": 10.593, "b": 3.491, "c": 3.836}, "sites": [["Zr", "4c", 0.134, 0.25, 0.086], ["O", "4c", 0.2173, 0.25, 0.595], ["O", "4c", 0.4604, 0.25, 0.7077]], "relaxed_in": "r²SCAN", "starting_structure": "a calculated one from the Open Quantum Materials Database"}, "ground_state": {"method": "r²SCAN", "program": "dft", "energy_above_hull_meV_per_atom": 21, "magnetic_order": "none"}, "notes_on_the_results": {"notes": ["The second strongest line, at 458 cm⁻¹, is 97% as strong as the strongest, so a small error could make them change places.", "The Born charges, as means over directions and each element's atoms, are 5.09 for Zr and −2.55 for O. A line's dipole needn't follow from the mean Born charges, since their principal values run from −3.47 to −1.32 for O.", "The remaining notes are on the crystal's structure and ground state.", "The crystal lies 21 meV per atom above another structure of this formula, a measured one (COD 2300296) in space group P2_1/c."]}, "run_times": {"this_property": ["r²SCAN DFPT Γ-point phonons, permittivity and Born charges with their ground state (12 atoms, 72 k-points, further k-points of its own for the field's response): 27 s on 16 vCPUs (Intel Xeon)."]}}